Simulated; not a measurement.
{"film": "amorphous In₂O₃", "defect": "a proton", "series": "Protons in whole cells of amorphous In–Ga–Zn oxides, from film to film", "method": "Plane-wave PAW DFT in our DFT code, at the one k-point (¼, ¼, ¼) and at the film's own fixed lattice. r²SCAN found the structures, with the middle of a smooth cutoff at 330 eV in the searches and then at 540 eV. HSE06, DD-PBE0 and HISS are single points at those structures, at 510 eV. DD-PBE0 has 1/ε∞ = 0.243 of exact exchange, by the film's calculated ε∞, and HISS is a double range-separated hybrid. An even number of electrons was relaxed without spin, and then tested for a lower magnetic state in r²SCAN, but not in the hybrids. \"HSE06, relaxed\" has each structure converged again in HSE06. The search alone was at the k-point (½, ½, ½). A site is named by the metals about its O in the perfect film. The proton was relaxed from three starts on every O, and from more on the lower ones, with no anneal of the film. The hydride was relaxed in holes throughout the cell, and again about the lowest. A minimum or a hop wasn't kept if its atoms that move over 0.5 Å are 20 or more, and form a chain across the cell, and so join their own images. A glass can relax for good when it's disturbed. So at low or limiting minima the defect was undone and the film relaxed, and any gain of over 0.05 eV was added back there, and at each minimum that is nearer to that film than to the first. That test can miss a gain, so a low site may still owe some of its depth to one. It can also find a gain that a form hadn't taken, which puts that form too high. At −1, H was also searched throughout the cell as a hydroxyl beside two electrons that metals trap, mostly by drawing two metals together as the O between them made way. That search was at (¼, ¼, ¼), and passed over any form whose undoing left the glass itself lower. Each such form has its own correction for images. It had no hops, so how fast it arises is unknown. The table's energies are r²SCAN single points at 540 eV on the search's structures. An O's lowest minimum may also be one that the search for hops came upon, and the low sites were searched hardest. The cell's lowest were relaxed again at 540 eV. A linear fit of ours, of the hybrids' energies to interatomic distances, then picked any further minima of charge +1 that a hybrid might put under the lowest, and up to three of those were converged too. One was passed over if it lay in another relaxed film, or if its own or a neighbour's undoing showed a gain in r²SCAN, or by that fit one of over half its depth in a hybrid. No value is the fit's. A formation energy has the Fermi level at the same method's conduction edge, with the atoms at rest, counts O from ½O₂ and H from ½H₂, and has Kumagai and Oba's correction for a charge's images, as the mean over the cell's converged structures at that charge. The level is the Fermi level at which the lowest forms that were found at the two charges tie, wherever they lie in the cell. It's counted from that edge, so one in the gap is negative. Lengths, charges and harmonic wavenumbers are r²SCAN's. In, Ga and Zn count as bonded to O within 2.65, 2.35 and 2.5 Å, and to H within 2.45, 2.2 and 2.25. A bond to O is broken or made if it passes that by 0.15 Å on both sides.", "film's_making": "The film is modelled by 7 cubic, periodic and stoichiometric cells of 180 atoms, with no surface and no hydrogen of their own. A learned potential cooled each from a melt, at 30 K/ps from 1,900 to 700 K, at no pressure. Most compositions were cooled more slowly, but those like this one then tend to crystallise. 5 more of this film's cells were dropped for beginning to crystallise. r²SCAN relaxed the cells to zero pressure, though a cube keeps a shear stress of about 1 GPa, and aged them: it put a vacancy (neutral, and +2) or a proton at each O, or a hydride beside each metal atom, relaxed, undid that and relaxed again, and kept any form that was over 0.04 eV lower with no O–O or metal–metal bond. A wider search can still find lower ones. A sputtered or ALD film isn't made so, and its structure may differ.", "known_errors": "In six cells of different compositions, r²SCAN's search for the proton went on with more starts at every O and about 70% more hops, which lowered the lowest site in one, by 0.06 eV. An anneal by a learned potential, of 32 ps at up to 900 K, then led to a deeper site in two, by 0.12 and 0.18 eV (9 and 15% of the long-range barrier), or in all six, by up to 0.5, if changes that span the cell count. None of those cells was of lowered density. Some of a site's depth in a hybrid may be a gain of the film's that r²SCAN lacks. The remaining tests were of defects at single sites in such films. Forms in five compositions were relaxed again in cells eight times as large, in r²SCAN at the lower cutoff and with no new search. Some bare vacancies then gave their electrons to the band, and fell by 0.4 to 1.5 eV (30% of r²SCAN's gap or more), so the small cell can hold forms that a film wouldn't. They were all three neutral ones whose filled level lay within 0.3 eV of the conduction edge, three of 13 from there to 0.7, and seven of nine at +1 within 0.6, but none of 13 deeper forms. With electrons kept at the defect, 39 levels moved by 0.05 eV (root mean square; 4% of that gap), and 81 formation energies by 0.06, but 20 others, in which more than five atoms move over 0.5 Å, by 0.18 (15%). At the same structures, 16 r²SCAN levels differed in VASP by 0.04 eV, and 40 formation energies by 0.07 (root mean squares; 3 and 5% of the gap). From each method's conduction edge, 29 levels lay on average 0.57 eV higher in r²SCAN than in the RPA with G₀W₀'s edge, and 0.40 higher in HSE06 (19 and 14% of G₀W₀'s gap). DD-PBE0's and HISS's differed from the RPA's by 2 and 5% of it (root mean squares), though their gaps are 17% wider. Those tests were made before the hydroxyl was searched at −1. With about twice the starts its energy stayed within 0.05 eV at 17 of 24 sites, fell at six, by up to 0.3 eV (about 25% of r²SCAN's gap), and rose at one, by 0.4. A site then also starts from the whole cell's other minima, which lowered about one in eight, by a median of 0.3 eV and up to 1.2. Others may be missed by as much. In cells eight times as large, 20 forms with two electrons trapped beside one H were relaxed again too. Five of the nine whose filled level lay over r²SCAN's conduction edge or within 0.3 eV of it gave them to the band, but none of 11 deeper ones. With their electrons kept, their levels moved by 0.05 eV (root mean square; 3% of r²SCAN's gap). With the hydroxyl, 13 r²SCAN levels differed in VASP by 0.02 eV (2% of the gap), and 11 lay on average 0.57 eV over the RPA's, HSE06's 0.36 over, DD-PBE0's 0.04 under and HISS's 0.06 over (19, 12, 1 and 2% of G₀W₀'s gap). The correction for images puts its whole charge at the H, which by a model of two point charges lowers its level by about 0.02 eV.", "lab_check": "We found no measured thermodynamic level or formation energy of this defect in an amorphous film, so those and their trends with composition are unchecked. r²SCAN and HSE06 make H a shallow donor in crystalline ZnO, In₂O₃ and β-Ga₂O₃, as H or muonium is observed to be, while DD-PBE0 and HISS put its (+1/−1) level 0.3 eV under β-Ga₂O₃'s conduction edge. In dense amorphous InGaZnO₄ each method makes the lowest H⁺ stabler than the lowest H⁻ up to the conduction edge, in all eight cells, and in HSE06 no neutral atom was stable at any of 58 sites, as measured carriers and muons imply. A hydroxyl beside two trapped electrons, which was searched after that check, is stabler than the cell's lowest H⁺ at the edge in one of them in DD-PBE0 and HISS, and in none in r²SCAN or HSE06. With no bar set, H⁻'s filled level there (at the 50 or so sites where it stood out from the valence band) was on average 27% shallower in HSE06 than a measured state that grows with H but may be OH's, and 3 to 6% deeper in HISS and DD-PBE0. Five of hydrogen's harmonic wavenumbers in crystalline ZnO and In₂O₃ were 5.3% from measured ones in r²SCAN (root mean square, with the stretches' anharmonicity taken out), which just misses our bar of 5%. HSE06's gap of amorphous InGaZnO₄ is 21% under measured ones, and DD-PBE0's and HISS's are 8 to 9% over.", "cell": {"name": "cell 2", "atoms": "In72 O108", "side_Å": 13.55, "film's_density_g/cm³": 6.77, "defects_per_cm³": "4e+20"}, "table_in_r²SCAN": {"columns": "the O and its metals; and at its lowest minimum, H's distances to that O and to the next in Å, the furthest move of an atom of the film in Å, and the energy. Energies are in eV, over the table's lowest.", "rows": ["73 In3 1.023 1.59 0.3 0.93", "74 In4 0.976 2.24 1.0 0.70", "75 In4 0.983 1.96 0.8 1.59", "76 In3 0.983 2.11 0.6 0.96", "77 In4 0.980 2.20 0.9 0.76", "78 In3 0.971 2.30 0.6 0.66", "79 In4 1.006 1.68 0.8 0.91", "80 In3 0.982 2.00 0.8 0.00", "81 In4 0.973 2.20 1.1 1.29", "82 In3 1.030 1.54 0.6 0.76", "83 In3 0.983 1.85 0.5 0.54", "84 In4 1.000 1.72 1.5 0.95", "85 In3 0.995 1.73 0.9 0.75", "86 In4 0.987 1.89 0.7 1.21", "87 In3 0.986 1.96 1.6 0.85", "88 In4 1.011 1.61 0.5 1.54", "89 In3 1.002 1.76 0.5 0.33", "90 In3 0.973 2.23 0.4 0.73", "91 In4 0.977 2.26 0.8 0.88", "92 In4 0.980 1.89 0.5 0.88", "93 In4 0.992 1.85 1.1 0.82", "94 In4 0.986 1.95 0.5 1.41", "95 In3 1.002 1.78 0.8 1.05", "96 In4 0.998 1.74 0.9 1.47", "97 In4 1.070 1.41 0.6 0.91", "98 In4 0.974 2.17 0.9 1.61", "99 In4 0.983 1.73 0.4 0.53", "100 In4 0.972 2.37 1.2 0.78", "101 In3 1.057 1.50 0.7 0.81", "102 In4 1.030 1.46 0.9 1.06", "103 In3 1.005 1.56 0.6 0.81", "104 In3 0.983 1.87 1.5 0.27", "105 In4 1.028 1.61 0.4 1.16", "106 In4 0.984 1.97 0.9 1.35", "107 In4 0.977 2.35 0.6 0.77", "108 In4 0.973 2.38 0.9 1.41", "109 In4 0.991 1.85 0.8 1.46", "110 In3 0.999 1.70 0.7 0.90", "111 In4 0.971 2.09 0.3 1.49", "112 In3 1.046 1.48 0.5 0.89", "113 In4 1.021 1.49 1.7 1.15", "114 In4 1.012 1.64 1.6 0.79", "115 In3 0.976 2.23 0.6 0.70", "116 In4 1.032 1.53 1.2 0.50", "117 In4 0.971 2.40 0.4 1.20", "118 In3 0.984 2.03 0.4 0.89", "119 In3 1.006 1.67 1.0 0.41", "120 In4 0.980 1.96 1.1 1.23", "121 In3 0.977 2.24 0.5 0.16", "122 In3 0.985 1.89 0.7 0.50", "123 In4 0.984 2.00 0.6 1.00", "124 In4 1.014 1.62 1.3 1.01", "125 In4 0.984 2.06 0.8 0.78", "126 In4 0.992 1.78 1.0 1.13", "127 In4 0.991 1.81 0.9 1.32", "128 In3 0.985 1.87 0.2 0.65", "129 In3 0.992 1.84 1.0 0.45", "130 In4 0.979 2.17 0.8 1.27", "131 In3 1.000 1.64 0.4 0.71", "132 In3 0.971 2.41 0.2 0.71", "133 In5 1.018 1.58 0.5 1.49", "134 In4 0.973 2.23 0.6 1.36", "135 In4 1.002 1.65 1.1 0.55", "136 In3 1.015 1.74 0.9 0.48", "137 In3 0.969 2.47 0.3 0.73", "138 In4 1.010 1.80 0.6 1.75", "139 In4 1.039 1.47 0.4 1.42", "140 In4 1.008 1.76 0.5 1.77", "141 In3 0.971 2.37 0.2 0.74", "142 In3 0.979 2.02 0.3 0.39", "143 In4 1.036 1.51 0.4 0.94", "144 In4 0.982 1.88 1.7 0.88", "145 In3 0.976 2.19 0.5 0.64", "146 In4 1.052 1.50 0.4 1.50", "147 In3 0.970 2.71 1.0 0.68", "148 In4 0.980 2.21 0.9 1.47", "149 In4 0.977 2.18 1.7 1.68", "150 In3 0.971 2.52 0.2 0.52", "151 In3 0.989 1.73 1.3 1.11", "152 In4 1.013 1.51 0.5 0.94", "153 In4 0.981 1.89 0.6 0.86", "154 In3 0.971 2.29 0.4 0.82", "155 In4 0.988 1.76 0.6 0.63", "156 In4 0.986 1.74 0.8 0.97", "157 In4 1.007 1.66 0.7 1.23", "158 In3 0.995 1.65 0.6 0.46", "159 In3 0.986 1.71 1.0 0.62", "160 In3 0.969 2.52 0.8 0.52", "161 In4 0.987 2.03 0.7 1.54", "162 In4 1.003 1.61 0.6 1.36", "163 In4 1.059 1.40 0.4 1.21", "164 In4 1.004 1.63 0.8 1.10", "165 In3 0.977 2.20 0.4 0.58", "166 In4 1.019 1.61 0.8 1.10", "167 In3 1.015 1.59 0.6 0.75", "168 In4 0.993 1.75 0.4 0.91", "169 In4 0.981 1.94 1.4 1.30", "170 In3 0.985 1.95 0.3 0.61", "171 In3 0.972 2.39 1.5 0.84", "172 In3 1.008 1.73 0.8 0.71", "173 In4 0.979 1.94 0.8 0.84", "174 In4 0.976 2.15 1.4 0.72", "175 In3 1.001 1.76 0.6 0.28", "176 In4 0.982 1.79 0.6 1.18", "177 In3 0.976 2.13 0.5 0.79", "178 In4 0.975 1.94 0.7 0.99", "179 In4 0.969 2.45 0.5 0.76"], "mean_eV": 0.93, "standard_deviation_eV": 0.37, "mean_by_metals_eV": {"In3": "0.65 at 44 sites", "In4": "1.12 at 62 sites"}}, "O_on_which_no_minimum_was_kept": {"In3": 1}, "cell's_gap_eV": {"r²SCAN": 1.09, "HSE06": 2.04, "DD-PBE0": 2.66, "HISS": 2.96, "HSE06, relaxed": 2.1}, "lowest_at_charge_+1": [{"site": "O 80 (In3)", "its_metals_in_the_perfect_film_(and_how_many_O_each_has)": "In at 2.11 Å (5 O), In at 2.12 Å (5 O), In at 2.14 Å (6 O)", "hydrogen_is": "a hydroxyl", "hydrogen": [{"nearest_O_Å": 0.982, "next_O_Å": 2.0, "between_those_O_Å": 2.94, "nearest_O's_metals": "In at 2.28 Å (6 O), In at 2.32 Å (5 O), In at 2.33 Å (6 O)", "Bader_charge_e": 0.61}], "H's_wavenumbers_cm⁻¹": [3438, 1010, 856], "film's_change": {"furthest_move": "O by 0.81 Å", "move_over_0.5_Å": "2 O", "bonds_broken": "3 In–O", "bonds_made": "3 In–O"}, "atoms_within_3.5_Å_xyz": "H 0.00 0.00 0.00; O 0.97 0.16 0.00; O -1.89 -0.12 0.63; In 1.69 -0.03 -2.20; In 1.34 2.32 0.77; In 2.19 -1.73 0.35; O -0.30 0.23 -2.86; O 1.46 -2.06 -1.68; In -1.56 0.66 2.55; O 0.08 2.01 2.33; O 0.67 3.17 -0.95; In -3.16 1.06 -0.60", "formation_energy_eV": {"r²SCAN": -1.93, "HSE06": -1.82, "DD-PBE0": -1.55, "HISS": -1.45, "HSE06, relaxed": -1.78}}, {"site": "O 121 (In3)", "its_metals_in_the_perfect_film_(and_how_many_O_each_has)": "In at 2.10 Å (5 O), In at 2.15 Å (6 O), In at 2.26 Å (6 O)", "hydrogen_is": "a hydroxyl", "hydrogen": [{"nearest_O_Å": 0.978, "next_O_Å": 2.22, "between_those_O_Å": 3.18, "nearest_O's_metals": "In at 2.27 Å (6 O), In at 2.33 Å (6 O), In at 2.65 Å (6 O)", "Bader_charge_e": 0.58}], "H's_wavenumbers_cm⁻¹": [3540, 956, 784], "film's_change": {"furthest_move": "In by 0.47 Å", "bonds_made": "2 In–O"}, "atoms_within_3.5_Å_xyz": "H 0.00 0.00 0.00; O 0.56 0.02 0.80; O -1.27 0.51 -1.75; In -1.17 -0.45 2.29; In 1.67 -1.94 1.09; O -2.62 -0.55 0.83; O 1.75 0.31 -2.25; In 2.71 0.99 -0.40; O 0.78 -2.84 -0.67; O -0.45 -2.49 1.91; In -2.98 1.02 -0.48; In 1.62 -1.79 -2.25; In 0.17 1.62 -2.89; O -1.97 2.68 0.33; O 1.50 2.99 -0.43; O 3.20 -1.14 -0.24", "formation_energy_eV": {"r²SCAN": -1.77, "HSE06": -1.66, "DD-PBE0": -1.39, "HISS": -1.32, "HSE06, relaxed": -1.64}}], "lowest_H⁻_at_charge_−1,_from_174_starts": [{"hydrogen_is": "H on metal", "hydrogen": [{"nearest_O_Å": 2.588, "its_metals": "In at 1.75 Å (4 O), In at 2.08 Å (5 O)", "Bader_charge_e": -0.39}], "H's_wavenumbers_cm⁻¹": [1694, 814, 516], "film's_change": {"furthest_move": "O by 1.15 Å", "move_over_0.5_Å": "2 O", "bonds_broken": "2 In–O", "bonds_made": "2 In–O"}, "atoms_within_3.5_Å_xyz": "H 0.00 0.00 0.00; In -0.90 -0.19 -1.50; In 0.40 -1.44 1.45; O 2.39 -0.89 0.45; O 1.57 2.04 -0.54; O 0.65 0.35 2.60; O -1.59 -2.02 0.89; In 2.21 1.17 1.16; O -1.57 1.91 -1.54; O -0.25 -2.08 -2.13; O -0.81 2.75 1.07; O -3.00 -0.48 -1.44; In -0.03 3.26 -0.82", "formation_energy_eV": {"r²SCAN": 1.17, "HSE06": 1.11, "DD-PBE0": 0.83, "HISS": 0.72, "HSE06, relaxed": 1.07}}, {"hydrogen_is": "H on metal", "hydrogen": [{"nearest_O_Å": 2.567, "its_metals": "In at 1.75 Å (4 O), In at 2.06 Å (5 O)", "Bader_charge_e": -0.38}], "H's_wavenumbers_cm⁻¹": [1700, 847, 498], "film's_change": {"furthest_move": "O by 1.25 Å", "move_over_0.5_Å": "3 O and 1 In", "bonds_broken": "3 In–O", "bonds_made": "4 In–O"}, "atoms_within_3.5_Å_xyz": "H 0.00 0.00 0.00; In -0.95 -0.26 -1.45; In 0.48 -1.48 1.35; O 2.37 -0.84 0.49; O 1.55 2.05 -0.44; O -1.54 -2.08 0.91; O 0.58 0.22 2.71; In 2.23 1.13 1.23; O -1.63 1.84 -1.48; O -0.31 -2.15 -2.08; O -0.86 2.67 1.12; In -0.07 3.19 -0.78; O -3.05 -0.56 -1.39", "formation_energy_eV": {"r²SCAN": 1.24, "HSE06": 1.23, "DD-PBE0": 0.94, "HISS": 0.9, "HSE06, relaxed": 1.18}}], "level_(+1/−1)_with_H⁻_alone_at_−1,_from_the_conduction_edge_eV": {"r²SCAN": 1.55, "HSE06": 1.47, "DD-PBE0": 1.19, "HISS": 1.09, "HSE06, relaxed": 1.42}, "methods_agree_on_its_sign": true, "lowest_hydroxyls_beside_two_trapped_electrons_at_charge_−1,_from_371_starts": [{"hydrogen_is": "a hydroxyl", "hydrogen": [{"nearest_O_Å": 1.006, "next_O_Å": 1.57, "between_those_O_Å": 2.55, "nearest_O's_metals": "In at 2.16 Å (6 O), In at 2.22 Å (6 O), In at 2.53 Å (6 O)", "Bader_charge_e": 0.62}], "trapped_electrons": {"of_the_highest_filled_level": "In with 3 O has 23% (and gains 0.74 e), In with 4 O has 12% (and gains 0.36 e)", "closest_of_those_metals": "In–In at 2.76 Å, against 3.50 in the perfect film"}, "H's_wavenumbers_cm⁻¹": [2877, 1151, 1040], "film's_change": {"furthest_move": "O by 2.11 Å", "move_over_0.5_Å": "7 O and 5 In", "bonds_broken": "7 In–O", "bonds_made": "3 In–O"}, "atoms_within_3.5_Å_xyz": "H 0.00 0.00 0.00; O 0.78 -0.11 -0.63; O -1.40 -0.18 0.69; In -0.28 -0.29 -2.57; In -1.21 -2.26 0.44; In 2.02 1.59 -1.10; O 0.65 0.00 2.87; O -0.98 -2.17 -1.76; In -1.37 0.64 2.62; O 0.83 -2.79 0.90; O -2.36 0.15 -2.08; In 2.50 -1.92 -0.25; In -3.07 0.92 -0.19; O 1.20 1.07 -3.10", "formation_energy_eV": {"r²SCAN": 0.63, "HSE06": 0.61, "DD-PBE0": 0.32, "HISS": 0.62, "HSE06, relaxed": 0.57}, "notes": ["Here, in r²SCAN, the highest filled level lies over the conduction edge or within 0.3 eV of it, so in a larger cell the band may take its electrons.", "The film doesn't go back once this form is undone, but in r²SCAN stays 0.06 eV over where it began, which could hide a gain of its own."]}, {"hydrogen_is": "a hydroxyl", "hydrogen": [{"nearest_O_Å": 1.025, "next_O_Å": 1.47, "between_those_O_Å": 2.49, "nearest_O's_metals": "In at 2.10 Å (5 O), In at 2.12 Å (4 O), In at 2.43 Å (7 O)", "Bader_charge_e": 0.64}], "trapped_electrons": {"of_the_highest_filled_level": "In with 3 O has 23% (and gains 0.79 e), In with 4 O has 12% (and gains 0.30 e)", "closest_of_those_metals": "In–In at 2.85 Å, against 3.56 in the perfect film"}, "H's_wavenumbers_cm⁻¹": [2519, 1287, 1032], "film's_change": {"furthest_move": "O by 2.09 Å", "move_over_0.5_Å": "2 O and 1 In", "bonds_broken": "3 In–O", "bonds_made": "2 In–O"}, "atoms_within_3.5_Å_xyz": "H 0.00 0.00 0.00; O -0.22 -0.88 0.48; O 0.18 1.27 -0.73; O -0.19 1.04 2.29; In 1.19 2.07 1.02; O 2.41 0.11 1.04; In -1.44 -2.08 -0.74; In 1.54 -1.88 1.10; In -1.68 1.25 -1.77; O -2.85 -0.52 -0.96; In -1.21 -0.94 2.69; O -2.41 2.11 0.11; O -0.42 -1.91 -2.58; In 1.41 2.11 -2.18; O -2.07 -2.45 1.41", "formation_energy_eV": {"r²SCAN": 0.94, "HSE06": 0.84, "DD-PBE0": 0.56, "HISS": 0.68, "HSE06, relaxed": 0.8}, "notes": ["Here, in r²SCAN, the highest filled level lies over the conduction edge or within 0.3 eV of it, so in a larger cell the band may take its electrons."]}, {"hydrogen_is": "a hydroxyl", "hydrogen": [{"nearest_O_Å": 0.995, "next_O_Å": 1.61, "between_those_O_Å": 2.5, "nearest_O's_metals": "In at 2.16 Å (6 O), In at 2.24 Å (6 O), In at 2.51 Å (5 O)", "Bader_charge_e": 0.61}], "trapped_electrons": {"of_the_highest_filled_level": "In with 4 O has 23% (and gains 0.71 e), In with 5 O has 10% (and gains 0.29 e)", "closest_of_those_metals": "In–In at 2.95 Å, against 3.21 in the perfect film"}, "H's_wavenumbers_cm⁻¹": [3096, 1130, 944], "film's_change": {"furthest_move": "O by 3.13 Å", "move_over_0.5_Å": "7 O and 1 In", "bonds_broken": "9 In–O", "bonds_made": "7 In–O"}, "atoms_within_3.5_Å_xyz": "H 0.00 0.00 0.00; O 0.74 -0.39 -0.54; O -1.35 -0.31 0.84; In -0.66 -2.23 0.46; In 2.19 1.14 -1.02; In -0.11 -0.74 -2.58; O -2.17 -0.28 -2.09; In -3.00 0.36 -0.28; O 0.74 -0.46 2.92; In -1.35 0.17 2.85; O -0.84 -2.59 -1.62; O -2.35 2.34 -0.49; O 1.40 0.64 -3.02; O -0.56 2.25 2.53; O 1.12 2.94 -1.41; In 1.53 1.56 2.67; O 2.95 1.49 1.06", "formation_energy_eV": {"r²SCAN": 0.95, "HSE06": 0.93, "DD-PBE0": 0.65, "HISS": 0.95, "HSE06, relaxed": 0.88}, "notes": ["Here, in r²SCAN and HSE06, the highest filled level lies over the conduction edge or within 0.3 eV of it, so in a larger cell the band may take its electrons.", "The film doesn't go back once this form is undone, but in r²SCAN stays 0.68 eV over where it began, which could hide a gain of its own."]}], "that_level_with_the_lower_of_H⁻_and_a_hydroxyl_beside_two_trapped_electrons_eV": {"r²SCAN": 1.28, "HSE06": 1.21, "DD-PBE0": 0.93, "HISS": 1.04, "HSE06, relaxed": 1.17}, "methods_agree_on_that_one's_sign": true, "note_on_it": "In r²SCAN it rests on a shallow trap, whose electrons the band may take in a larger cell.", "notes": ["The defect was undone at 78 minima of charge +1, and the film gained under 0.05 eV at each."], "run_times": ["rough r²SCAN relaxations of a search, in our DFT code, 182 runs (180 to 181 atoms): 171 to 6,277 s each on 4 vCPUs (AMD EPYC, AMD EPYC 9755, Intel Xeon).", "r²SCAN single points at the search's sites, with the search for lower states, in our DFT code, 5 runs (181 atoms): 41 to 107 s each on one H200.", "r²SCAN relaxation and single point, in our DFT code, 8 runs (181 atoms): 13 to 20 s each on one H200.", "single points in HSE06, DD-PBE0, HISS, with the search for lower states, in our DFT code, 16 runs (180 to 181 atoms): 38 to 63 s each on one H200.", "HSE06 relaxation and single point, in our DFT code, 9 runs (180 to 181 atoms): 20 to 30 s each on one H200.", "r²SCAN relaxation and single point, in our DFT code, 7 runs (180 to 181 atoms): 180 to 375 s each on 8 vCPUs (AMD EPYC, AMD EPYC 9755, Intel Xeon).", "rough r²SCAN relaxations of a search, in our DFT code (180 atoms): 54 s on 8 vCPUs (AMD EPYC).", "single points in r²SCAN, HSE06, DD-PBE0, HISS, with the search for lower states, in our DFT code (180 atoms): 145 s on one H200.", "single points in HSE06, with the search for lower states, in our DFT code (180 atoms): 43 s on one H200.", "the whole cell's rough r²SCAN force constants, by finite differences, in our DFT code, 12 runs (181 atoms): 140 to 215 s each on one H200.", "r²SCAN saddle search and single point, in our DFT code, 7 runs (181 atoms): 14 to 23 s each on one H200.", "HSE06 saddle search and single point, in our DFT code, 6 runs (181 atoms): 30 to 42 s each on one H200.", "the molecule H₂ in each method, in our DFT code (2 atoms): 69 s on one H200.", "r²SCAN saddle search and single point, in our DFT code, 3 runs (181 atoms): 276 to 307 s each on 8 vCPUs (AMD EPYC).", "single points in HSE06, DD-PBE0, HISS, with the search for lower states, in our DFT code, 7 runs (181 atoms): 40 to 56 s each on one H100.", "HSE06 saddle search and single point, in our DFT code, 3 runs (181 atoms): 35 to 42 s each on one H100.", "the whole cell's rough r²SCAN force constants, by finite differences, in our DFT code, 3 runs (181 atoms): 153 to 201 s each on one H100.", "HSE06 relaxation and single point, in our DFT code, 4 runs (181 atoms): 24 to 32 s each on one H100.", "r²SCAN force constants by finite differences, in our DFT code, 7 runs (181 atoms): 10 to 19 s each on one H200.", "r²SCAN force constants by finite differences, in our DFT code, 3 runs (181 atoms): 659 to 851 s each on 8 vCPUs (AMD EPYC 9755)."]}